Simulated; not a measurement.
{"step": "HCOOH* → HCOO* + H*", "covered_by": "CO*, 12 in the cell, or 10.7 a nm²", "face": "Mo(110)", "about": "Part of a network of reactions for the thermal atomic layer deposition of Mo on itself. The slab was cut from the crystal at rev-vdW-DF2's lattice (a = 3.149 Å), and is 6.7 Å thick, with its lowest 50% of atoms held. In rev-vdW-DF2's tests of this slab with Cl, CO and an adatom, a finer k-mesh than the energies' moved an energy of adsorption by up to 0.03 eV (1.5%), a wider cell (where the site was the same) by 0.02 eV (0.8%), and more held layers by 0.02 eV (0.9%), where the percentages are of those energies' mean size. ", "method": "Plane-wave PAW DFT in our DFT code. rev-vdW-DF2 made the structures and vibrations, from starts that learned potentials proposed, and r²SCAN+rVV10, optB88-vdW and RPBE are single points on those structures. optB88-vdW is close kin to rev-vdW-DF2, so their agreement shows little. RPBE has no dispersion, so it binds large fragments too weakly, to the slab and to each other. A star marks what is adsorbed. Energies are electronic, with no zero-point energy unless they say so. PET-MAD ran with D3 dispersion. The slab is Mo64, with its lowest 32 atoms held, in a cell of 1.12 nm² by 25 Å, with a dipole correction. Its k-mesh is 2×2 shifted for structures and 3×3 for energies, which are extrapolated from a Gaussian smearing of 0.2 eV. Each energy had a search for lower electronic states. rev-vdW-DF2's also tested for a magnet, and the other methods have spin only where it found one. In a bond or a structure the slab's atoms are marked (s) and the layer's (l), and z is from the slab's highest atom under the layer alone. Atoms count as bonded within 1.22 times the sum of their covalent radii plus 0.1 Å, and hollows of different stacking aren't told apart. Wavenumbers are with the slab held still, so by the reduced mass the stretch of a bond to one of its atoms is too low, by up to about half where that atom is much the lighter. The layer is held still too, so the stretch of a heavy atom's bond to one of its light atoms can be several times too low. The layer's copies are spectators, and whatever the equation names is added to them. Every structure has that same count, which stay whole on the slab but are arranged anew, and its energy is taken against the layer alone, as its own search arranged it, which needn't be the lowest way. What is added can squeeze the spectators into the rest of a small cell, which can cost more than on a wide face at this coverage. Only a metal atom that is added, bare or in a complex, may bond to spectators, and not if one of its ligands is their like. Any other bond to one counts as another species, and so as another step. Whether such a layer would form, or last at a process's temperature, isn't tested here. Each reactant and product is at its lowest found, in a cell of its own with the whole layer.", "the_layer_alone_in_rev-vdW-DF2": {"copies_by_their_bonds": {"C to 1 Mo": 8, "C to 3 Mo": 4}}, "search": "The learned potential PET-MAD began 18 scans and 40 guesses with the bonds half made, tried tops in 112 further arrangements of the spectators, and refined the lowest. DFT tried 3 of its lowest paths, and a lower one may exist. Moves between sites, of the spectators too, are taken to be faster than the step.", "known_errors": ["Against 15 barriers of small molecules on Ru, Rh, Ir and NiAl, derived from measurements (three are those of functionals that match molecular beams, one of them RPBE), the mean absolute error was 0.41 eV (46% of the mean size) in rev-vdW-DF2, 0.50 (55%) in r²SCAN+rVV10, 0.35 (39%) in optB88-vdW and 0.16 (18%) in RPBE. On average rev-vdW-DF2 put the 7 from the gas 0.56 eV (77%) too low, the 5 splittings on the surface 0.29 eV (31%) too low and the 3 recombinations 0.28 eV (22%) too high. In rev-vdW-DF2, 29 differences between them of over 0.2 eV (0.87 on average) were 58% off, and 86% had the right sign. So rev-vdW-DF2 missed our pass mark (0.2 eV and 25%, with differences under 50% off and 85% right in sign). RPBE met it. Trends between faces are barely tested. No measured case had a halogen, a precursor or a large ligand, or was on Mo or a silicide.", "That check is of clean faces. Among spectators only two values were checked, water's binding among O on Ru and CO's barrier to burning among O on Rh (with 0.44 of a layer, against the measured 0.5), and the mean absolute error was 0.18 eV (20% of the mean size) in rev-vdW-DF2, 0.33 (37%) in r²SCAN+rVV10, 0.18 (21%) in optB88-vdW and 0.27 (30%) in RPBE. These are too few for a pass.", "A lower arrangement may exist. A fragment that is no step's reactant has seldom had such a start.", "Of 161 random states and tops on covered faces, a search twice as long from another seed found one lower by over 0.1 eV for 29 (18%), by 1.12 eV at most, and only a higher one for 25. It found one for 1 of the 2 that had none.", "In 14 random cases with no spin in the narrower cells, VASP's r²SCAN+rVV10 gave the saddles' heights over their two ends within 0.008 eV of this program's on average (1.0% of their mean size), and 0.04 eV at worst."], "outcome": "The top is a saddle that was converged on DFT's forces, with a negative curvature along its mode. DFT relaxations from its two sides gave the structures before and after it. Those could stop at 0.05 eV/Å, so either may be a shelf and no true minimum.", "top_above_the_reactants_eV": {"covered": {"rev-vdW-DF2": 0.84, "r²SCAN+rVV10": 0.86, "optB88-vdW": 0.83, "RPBE": 0.99, "range": "0.16 eV, 18% of their mean size (0.03 eV without RPBE)"}, "clean": {"rev-vdW-DF2": 0.6, "r²SCAN+rVV10": 0.62, "optB88-vdW": 0.68, "RPBE": 0.6}}, "top_above_the_free_molecule_eV": {"covered": {"rev-vdW-DF2": 0.12, "r²SCAN+rVV10": -0.14, "optB88-vdW": 0.16, "RPBE": 1.68, "range": "1.82 eV, 347% of their mean size (0.30 eV without RPBE)", "signs": "differ"}, "clean": {"rev-vdW-DF2": -1.09, "r²SCAN+rVV10": -1.32, "optB88-vdW": -1.04, "RPBE": -0.07}}, "top_above_the_products_eV": {"covered": {"rev-vdW-DF2": 1.73, "r²SCAN+rVV10": 1.84, "optB88-vdW": 1.72, "RPBE": 1.55, "range": "0.29 eV, 17% of their mean size (0.12 eV without RPBE)"}, "clean": {"rev-vdW-DF2": 1.74, "r²SCAN+rVV10": 1.86, "optB88-vdW": 1.79, "RPBE": 1.66}}, "reaction_energy_eV": {"covered": {"rev-vdW-DF2": -0.89, "r²SCAN+rVV10": -0.98, "optB88-vdW": -0.89, "RPBE": -0.57, "range": "0.41 eV, 49% of their mean size (0.09 eV without RPBE)", "signs": "agree"}, "clean": {"rev-vdW-DF2": -1.14, "r²SCAN+rVV10": -1.24, "optB88-vdW": -1.11, "RPBE": -1.06}}, "rise_of_the_top_from_the_clean_face_eV": {"rev-vdW-DF2": 1.21, "r²SCAN+rVV10": 1.18, "optB88-vdW": 1.2, "RPBE": 1.75, "range": "0.57 eV, 43% of their mean size (0.03 eV without RPBE)", "signs": "agree"}, "rates": {"about": "By transition-state theory, at kT/h over the highest in free energy of the top and the two sides, with no tunnelling, diffusion or count of equivalent paths. Where two fragments meet, a constant is per site, and is to be multiplied by both coverages. The adsorbate's atoms vibrate harmonically on a rigid slab, with imaginary modes and those under 50 cm⁻¹ raised to that, which understates the entropy of what is loosely bound. They leave out the layer's own vibrations and the entropy of its arrangements.", "°C": [200, 300, 400], "forward": {"rev-vdW-DF2_zero_point_change_to_the_top_eV": -0.21, "rev-vdW-DF2_prefactor_over_the_top_at_300_°C_per_s": "1.2e+13", "log10_rate_constant_per_s": {"rev-vdW-DF2": [6.3, 7.6, 8.5], "r²SCAN+rVV10": [6.0, 7.3, 8.3], "optB88-vdW": [6.4, 7.6, 8.5], "RPBE": [4.7, 6.2, 7.3], "range": [1.7, 1.4, 1.2], "range_without_RPBE": [0.4, 0.3, 0.2]}}, "backward": {"rev-vdW-DF2_zero_point_change_to_the_top_eV": -0.09, "rev-vdW-DF2_prefactor_over_the_top_at_300_°C_per_s": "2.9e+13", "log10_rate_constant_per_s": {"rev-vdW-DF2": [-4.1, -0.9, 1.3], "r²SCAN+rVV10": [-5.3, -1.9, 0.4], "optB88-vdW": [-4.0, -0.9, 1.3], "RPBE": [-2.2, 0.6, 2.6], "range": [3.1, 2.5, 2.2], "range_without_RPBE": [1.3, 1.0, 0.9]}}, "from_the_gas": {"about": "Of an ideal gas that is trapped at every collision, and then either leaves or takes this step, on 15 sites a nm². It assumes a free way to where the path begins, which may be a ready hole in the layer, so the real chance may be orders of magnitude lower.", "collisions_per_site_and_s_at_10_Pa": [12000.0, 11000.0, 10000.0], "log10_chance_per_collision_if_the_way_in_is_free": {"rev-vdW-DF2": [-4.7, -4.6, -4.5], "r²SCAN+rVV10": [-2.0, -2.4, -2.6], "optB88-vdW": [-5.1, -5.0, -4.8], "RPBE": [-21.4, -18.4, -16.2], "range": [19.4, 16.0, 13.6], "range_without_RPBE": [3.1, 2.6, 2.2]}}}, "in_rev-vdW-DF2": {"apart": {"HCOOH*": "O to 2 Mo", "H*": "H to 3 Mo", "HCOO*": "O to 1 Mo (×2)"}, "along_the_path": {"before": {"eV_against_the_top_on_the_structures_mesh": -0.83, "parting_O4–H5_Å": 1.01, "bonded": "O to 2 Mo"}, "top": {"eV_against_the_top_on_the_structures_mesh": 0.0, "parting_O4–H5_Å": 1.3, "bonded": "O to 2 Mo"}, "after": {"eV_against_the_top_on_the_structures_mesh": -0.74, "parting_O4–H5_Å": 2.65, "bonded": "O to 3 Mo; H to 3 Mo"}}, "at_the_top": {"bonds_to_the_slab_Å": {"O1–Mo(s)": [2.17, 2.35]}, "own_bonds_Å": {"O1–C2": 1.31, "C2–H3": 1.1, "C2–O4": 1.24}, "bader_charge_e": -0.37, "bader_charges_e": {"O1": -1.18, "C2": 1.54, "H3": 0.17, "O4": -1.04, "H5": 0.15}, "work_function_eV": {"the_layer_alone": 6.63, "with_it": 6.36}, "wavenumbers_cm-1": "1188i 119 159 173 250 322 345 699 796 971 1031 1199 1311 1564 3045", "to_the_nearest_spectators_Å": ["H5–C(l) 2.25", "C2–O(l) 2.70", "O1–C(l) 2.82"], "structure_Å": "O1 0.00 0.00 1.75; C2 0.03 0.75 2.82; H3 0.47 0.30 3.72; O4 -0.41 1.91 2.85; H5 -0.81 2.21 1.65; Mo(s) -1.19 0.40 -0.02; Mo(s) 1.51 0.28 -0.03; C(l) -2.62 3.54 1.84; O(l) 2.64 1.44 2.64; C(l) 2.25 -1.70 1.89"}}, "notes": ["In RPBE the reactant lies above the free molecule at this structure, so barriers and rates from that state mean little there."], "doubts": ["The barrier to getting through the layer from the gas has no estimate here, and may be what limits this step."], "run_times": ["a search for a fragment's layers with the learned potential PET-MAD (104 atoms): 2,762 s on 16 vCPUs (AMD EPYC).", "anneals by molecular dynamics, and relaxations with a learned potential, and not DFT (88 atoms): 91 s on one shared H100.", "relaxations with a learned potential, and not DFT (88 atoms): 1 s on one shared H100.", "rev-vdW-DF2 relaxation of a slab in our DFT code, 4 runs (88 atoms): 81 to 189 s each on 16 vCPUs (AMD EPYC).", "rev-vdW-DF2 single point on a slab in our DFT code, with a search for lower electronic states, 4 runs (88 to 93 atoms): 43 to 599 s each on 16 vCPUs (AMD EPYC, Intel Xeon).", "a search for a fragment's poses with the learned potential PET-MAD (69 atoms): 295 s on 16 vCPUs (AMD EPYC).", "a search for a step's saddles with the learned potential PET-MAD, 2 runs (69 to 93 atoms): 692 to 2,745 s each on 16 vCPUs (AMD EPYC).", "a search for a fragment's poses among spectators with the learned potential PET-MAD (93 atoms): 405 s on 16 vCPUs (Intel Xeon).", "rev-vdW-DF2 search for a saddle and its ends in our DFT code, with the learned potential PET-MAD choosing the steps (93 atoms): 1,821 s on 16 vCPUs (Intel Xeon).", "r²SCAN+rVV10 single point on a slab in our DFT code, with a search for lower electronic states, 2 runs (88 to 93 atoms): 214 to 250 s each on 16 vCPUs (AMD EPYC, Intel Xeon).", "optB88-vdW single point on a slab in our DFT code, with a search for lower electronic states, 2 runs (88 to 93 atoms): 55 to 65 s each on 16 vCPUs (AMD EPYC).", "RPBE single point on a slab in our DFT code, with a search for lower electronic states, 2 runs (88 to 93 atoms): 53 to 67 s each on 16 vCPUs (AMD EPYC, Intel Xeon).", "rev-vdW-DF2 force constants of an adsorbate by finite differences in our DFT code (93 atoms): 1,064 s on 16 vCPUs (Intel Xeon)."]}